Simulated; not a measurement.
{"formula": "Pd2Pt2SeS3", "space_group": "P-4m2", "property": "surface energy and work function", "of": {"face": "(0 0 1)", "terminations": ["Pd, with S at 1.54 Å beneath it as cut", "Se, with Pd at 1.67 Å beneath it as cut"]}, "method": {"name": "r²SCAN on a slab", "program": "dft", "known_error": "In our r²SCAN tests, work functions were 0.2 eV too low on average and up to 0.7 (37 faces of 16 crystals), and five elements' mean surface energies within 21% of measurement; compounds' are untested."}, "notes": ["The surface stress is rough: in our test on one face of a metal, it went from 0.8 to 1.9 N/m with the mesh and the thickness.", "The cut breaks 16.0 Pd–Se (2.43 Å) bonds per nm², for the two new faces together.", "The slab's two sides differ, so its energy and stress are their means, and any pair of numbers is in the order of the terminations.", "The slab is bare and stoichiometric. A learned potential (PET-OMat) chose its cut and starting positions, from which r²SCAN relaxed it, with its middle held. A reconstruction may have been missed, and no other thickness was tried.", "The values leave out spin–orbit coupling."], "caution": "The crystal's structure or ground state is in some doubt; see the notes after the results.", "structure": {"cell": {"a": 3.531, "c": 12.473}, "sites": [["Pd", "2g", 0, 0.5, 0.1338], ["Pt", "2g", 0, 0.5, 0.6215], ["Se", "1a", 0, 0, 0], ["S", "1d", 0, 0, 0.5], ["S", "2e", 0, 0, 0.2573]], "relaxed_in": "r²SCAN", "starting_structure": "a calculated one, made by putting other elements into a structure from the Materials Project or the Crystallography Open Database and relaxing it with the learned potential PET-OMat", "slab": {"atoms": 16, "thickness_A": 12.5, "surface_cell": {"a": 3.53, "b": 7.06, "gamma": 90.0}}}, "values": {"mean_surface_energy_J_per_m2": 0.99, "work_function_eV": [3.87, 4.81], "mean_tensile_surface_stress_averaged_over_directions_N_per_m": 0.5, "outer_atoms_move_out_from_slab_middle_A": [{"Pd": -0.21}, {"Se": -0.02}]}, "ground_state": {"method": "r²SCAN", "program": "dft", "energy_above_hull_meV_per_atom": 20, "magnetic_order": "none"}, "notes_on_the_results": {"notes": ["Relaxing forms new Se–Se bonds of 2.44 Å, and doubles the face's cell.", "The remaining notes are on the crystal's structure and ground state.", "The ground state's bands, in r²SCAN, touch or overlap only slightly, and that functional can close a real gap.", "Spin–orbit coupling takes the ground state's density of states at the Fermi level from 0.07 to 0.04 per eV per atom."]}, "run_times": {"this_property": ["The learned potential PET-OMat, first guess at the structure, which DFT may not use (8 atoms): 10 s on 4 vCPUs (AMD EPYC).", "The learned potential PET-OMat, screening and relaxations of candidate slabs, 3 runs (at most 112 atoms): from 32 s (1 face) to 9.9 min (14 faces) on 16 vCPUs (AMD EPYC), summing to 11 min.", "r²SCAN relaxation in a fixed cell, 3 runs (cell with vacuum): from 15 s (16 atoms, 66 k-points, 5 steps) to 74 s (48 atoms, 24 k-points, 6 steps) on 16 vCPUs (AMD EPYC), summing to 2.2 min.", "r²SCAN single point, 5 runs: from 13 s (16 atoms, 128 k-points, cell with vacuum) to 90 s (48 atoms, 44 k-points, cell with vacuum) on 16 vCPUs (AMD EPYC), summing to 3.9 min.", "r²SCAN single point (8 atoms, 1,408 k-points): 94 s on 4 vCPUs (Intel Xeon).", "r²SCAN single point with band energies, 2 runs (cell with vacuum): 3.5 min (48 atoms, 44 k-points, bands at 18 k-points) and 4.7 min (32 atoms, 64 k-points, bands at 23 k-points) on 16 vCPUs (Intel Xeon).", "Together these used 6.9 vCPU-hours.", "These runs were for 3 cuts of its faces together."]}}